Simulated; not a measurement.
{"formula": "La21Mn8Sn7C12", "space_group": "Fm-3m", "property": "electric field gradients and quadrupole couplings", "method": {"name": "r²SCAN", "program": "dft", "known_error": "In our tests on 74 crystals, none a known magnet or with a U, 83 quadrupole couplings lay typically 10% from the measured ones, but small ones can be far off, and in four salts with nearly degenerate d orbitals Fe's Mössbauer splittings were mostly 1.6 to 3 times too large."}, "notes": ["The gradients are for atoms at rest. Vzz is the tensor's principal value of largest size. A coupling is the size of eQVzz/h, for the isotope's tabulated quadrupole moment Q (Stone, IAEA, INDC(NDS)-0833, 2021). A site's number counts its element's sites in the structure's order.", "Spin–orbit coupling is left out, which can move the gradients at and beside Sn. In our tests it moved some heavy elements' by next to nothing, and Bi's in Bi₂Se₃ by over half.", "The gradients are those of the magnetic state, whose order, uneven filling of the orbitals or slight distortion can give a site a gradient or an asymmetry that the structure's symmetry forbids. Where it makes a site's atoms differ, the largest is given. An NQR line leaves out the hyperfine field of that order, which would split it.", "The remaining notes are on the crystal's structure and ground state.", "r²SCAN can give a metal moments that are too large, or that the real one lacks, and can choose the wrong order."], "caution": "The crystal's structure or ground state is in some doubt; see the notes after the results.", "values": {"sites": {"La1": {"Vzz_1e21_V_per_m2": 0.0}, "La2": {"Vzz_1e21_V_per_m2": -4.22, "asymmetry": 0.0, "isotope": "139La", "quadrupole_coupling_size_MHz": 21.0, "highest_NQR_line_MHz": 4.5}, "La3": {"Vzz_1e21_V_per_m2": -3.46, "asymmetry": 0.66, "isotope": "139La", "quadrupole_coupling_size_MHz": 17.2, "highest_NQR_line_MHz": 3.52}, "Mn": {"Vzz_1e21_V_per_m2": 3.17, "asymmetry": 0.0, "Vzz_axis": "along ⟨111⟩", "isotope": "55Mn", "quadrupole_coupling_size_MHz": 25.3, "highest_NQR_line_MHz": 7.59}, "Sn1": {"Vzz_1e21_V_per_m2": 0.0}, "Sn2": {"Vzz_1e21_V_per_m2": 1.09, "asymmetry": 0.0}, "C": {"Vzz_1e21_V_per_m2": 1.27, "asymmetry": 0.01}}}, "structure": {"cell": {"a": 16.646}, "sites": [["La", "4a", 0, 0, 0], ["La", "32f", 0.1336, 0.1336, 0.1336], ["La", "48i", 0.5, 0.1678, 0.1678], ["Mn", "32f", 0.308, 0.308, 0.308], ["Sn", "4b", 0.5, 0.5, 0.5], ["Sn", "24e", 0.2092, 0, 0], ["C", "48g", 0.1109, 0.25, 0.25]], "relaxed_in": "r²SCAN", "starting_structure": "a measured one from the Crystallography Open Database"}, "ground_state": {"method": "r²SCAN", "program": "dft", "energy_above_hull_meV_per_atom": 0, "magnetic_order": "antiferromagnetic", "kind_of_order_is_decided_in_this_method": false}, "notes_on_the_results": {"notes": ["Among the atoms of Mn, Vzz lies along 4 different directions.", "By Löwdin's projections, Mn's d orbitals hold 5.61 electrons, and dxy + dx²−y² − (dxz + dyz)/2 − dz² is −0.28, with z along the axis of Vzz. These counts move charge from anions to cations, so they compare only between sites with like neighbours, and to about 0.03 electron. A positive imbalance makes Vzz more positive, but uneven p orbitals, which aren't counted, often outweigh it.", "At La2, La3, Sn2 and C, a coarser mesh of k-points may change the gradient by up to a quarter, or by 0.04 × 10²¹ V/m² where it is small.", "The remaining notes are on the crystal's structure and ground state.", "The magnetic order is undecided, since the lowest states are too close to rank with confidence.", "Against the structure on which the magnetic orders were first compared, the lowest one's relaxation shifts atoms by up to 0.06 Å."]}, "run_times": {"this_property": ["r²SCAN single point with electric field gradients, 2 runs (48 atoms, spin-polarised): 3.8 min (4×4×4 k-mesh) and 5.1 min (5×5×5 k-mesh) on 16 vCPUs (AMD EPYC).", "r²SCAN single point (48 atoms, 5×5×5 k-mesh, spin-polarised): 6.4 min on 16 vCPUs (Intel Xeon).", "Together these used 4.1 vCPU-hours."]}}